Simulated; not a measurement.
{"property": "core-level binding energies and their shifts (XPS)", "surface": "bare Cu(111)", "species": "What this step leaves on the surface.", "step": "Dissociative adsorption, on bare Cu(111): RuO₄ dissociates at its bond to O", "equation": "RuO₄ → RuO₃* + O*", "notation": "A star marks what is bound to the surface.", "molecules": ["RuO₄, ruthenium tetroxide"], "structure_from": "r²SCAN+rVV10 in our DFT code relaxed it, after a search with a learned potential. In that functional the step's energy is -3.25 eV, where a negative one is downhill. That doesn't show that the step occurs, and the product may have lower forms.", "series": ["Core levels after a step on several surfaces: RuO₄ dissociates at its bond to O, changing the surface"], "slab": "The slab was cut from the bulk crystal, with 4 atomic layers. The lowest 2 are held at the bulk's places. Here its cell has 64 Cu, Ru and 4 O in all, on 0.88 nm², which makes 1.14 of the added species per nm².", "definition": "A binding energy is the energy that takes one electron out of that atom's core shell, with the other electrons relaxed and the nuclei held, as in the main line of an X-ray photoelectron spectrum (XPS). It counts from the Fermi level. For a shift from a gas, the clean face's work function is added. A shift is this line less the other, so that a positive one is a higher binding energy. Its initial-state part is the change in the depth of the shell's Kohn–Sham level without a hole, and its final-state part is the rest, which is negative where the hole is better screened. Satellites, multiplets and vibrations are left out.", "method": "Plane-wave PAW DFT in VASP 6.6.1, in r²SCAN, RPBE and PBEsol, all on that one structure, with a cutoff of 450 eV, real-space projectors, Gaussian smearing of 0.15 eV, a shifted 4×4 mesh, and the Coulomb kernel cut off across the vacuum. The PAW files are Cu, Ru and O. Each energy is the difference of two self-consistent total energies, with and without the hole (ΔSCF). The hole is spherical and has no spin, and the rest of the core is frozen. The runs are spin-polarised, with a free moment. The electron goes to the Fermi level. Our own classical correction, for a charge and its mirror image with the calculated dipole, takes out the repulsion of the hole's periodic images. Charges are Bader's, from critic2, and count the hole's own. They're only a rough guide to a shift, since a hole makes its atom's basin swell, and the border between two atoms of one element moves easily. So a species' gain of Bader electrons overstates what the hole draws from the slab, most of all where its atom is bonded to the surface. A bond here is a distance within about 0.4 Å of the sum of two covalent radii.", "scale": "The calculation gives only differences, so each functional is made to match one measured line of each element, which no shift depends on: Ru 3d5/2 at 280 eV from the Fermi level in ruthenium (as given by the X-Ray Data Booklet); O 1s at 539.9 eV in H2O gas (as given by Ozaki et al., 2016); Cu 2p3/2 at 932.7 eV from the Fermi level in copper (as given by the X-Ray Data Booklet).", "known_errors": "Our lab check was on faces of metals, clean and with atoms or small molecules. r²SCAN missed 19 measured shifts of the substrate's own top atoms by 0.07 eV on average, or 20% of their mean size (RPBE by 0.06 eV and PBEsol by 0.06 eV), and by 0.1 at most, and had the right sign in 15 of the 15 of 0.2 eV or more. It missed 34 binding energies by 0.20 eV on average, or 0.05% (RPBE by 0.26 eV and PBEsol by 0.27 eV), and by 0.7 at most. In a change of those from one species or surface to another it missed by 0.29 eV, or 23% of the changes' mean size. That met our own marks. It had no case like this one, with such a species on this sort of substrate, so these values' errors may be larger. A transition metal's own line in a compound is less sure: r²SCAN missed 6 measured shifts of Ti, Cr, Fe and Co between gases by 0.45 eV on average, or 18% (HSE06 by 0.30 eV). The scale of Ru is set in a metallic crystal, and carries over to other materials less well. On such scales r²SCAN's binding energies of gases were off from measurements by -0.1 to +0.1 eV for Sn, -1.2 to -0.3 eV for Ti, -1.1 to -0.3 eV for Cr, +0.3 to +0.4 eV for Fe and +0.2 to +0.9 eV for Co (at most 0.3%), and no other element was tested. A distance between such a line and another element's has that error too, and shifts between like compounds should be surer. On the molecules by which we chose the PAW files, r²SCAN's shifts differed on average from those of all-electron PySCF, whose whole core relaxes, by 0.34 eV for Ru (5%; 3 molecules; 0.07 eV in the final-state part alone), 0.03 eV for O (2%; 8 molecules; 0.05 eV in the final-state part alone) and 0.09 eV for Cu (16%; 3 molecules; 0.10 eV in the final-state part alone). In tests on Al, Cu or Ru, a line moved by 0.02 eV on average and 0.07 at most with the holes twice as far apart, at the same coverage (6 holes, in PBEsol); by 0.01 eV on average and 0.02 at most with a finer k-mesh (6 holes, in PBEsol); by 0.04 eV on average and 0.14 at most with a cutoff of 600 eV and exact projectors (6 holes, in r²SCAN). At the top of a tall species the holes' distance moved one by 0.11 eV. No thicker slab of a metal was tested. No shift of a surface species from a free molecule was checked against measurements, and such a one also has the error of the face's vacuum level. The lines are for this coverage, and include the field of the species in the other cells. In three PBEsol tests outside metals, a quarter of the coverage moved a line by 0.14 to 0.37 eV, or 14 to 27% of the species' change to the vacuum level. A line also depends on its structure: bonds 0.02 Å shorter moved one molecule's Hf 4f by 0.22 eV.", "substrate": {"about": "Its own lines are of a hole in a supercell of 64 atoms of the bulk crystal, at the slab's calculated lattice. The scales' crystals have lattices of their own, so even a pure metal's line can differ a little from the one that sets its scale.", "binding_energy_eV": {"Cu 2p3/2": {"RPBE": 932.81, "PBEsol": 932.81}}, "clean_face's_work_function_eV": {"r²SCAN": 4.85, "RPBE": 4.61, "PBEsol": 4.92}, "work_function_with_the_species_in_r²SCAN_eV": 5.53}, "lines": [{"line": "Ru 3d5/2", "atom": "Ru1", "which_is": "Ru in O3Ru, bonded to 3 O, and to 2 Cu of the surface", "atoms_like_it_with_itself": 1, "bond_lengths_ang": {"O": [1.66, 1.9, 1.91], "surface Cu": [2.5, 2.56]}, "height_over_the_clean_face's_outermost_heavy_atom_ang": 2.1, "binding_energy_eV": {"RPBE": 281.1, "PBEsol": 281.12}, "shifts": [{"from": "free RuO4's Ru bonded to 4 O", "eV": {"r²SCAN": -9.55, "RPBE": -9.17, "PBEsol": -8.81}, "initial-state_part_in_r²SCAN_eV": -5.01, "final-state_part_in_r²SCAN_eV": -4.54}], "in_r²SCAN": {"bader_charge_without_and_with_the_hole_e": [1.26, 0.88], "species'_gain_of_bader_electrons_with_the_hole": 1.15, "correction_for_the_hole's_images_already_included_eV": 0.0}}, {"line": "O 1s", "atom": "O2", "which_is": "O, bonded to 3 Cu of the surface", "atoms_like_it_with_itself": 1, "bond_lengths_ang": {"surface Cu": [1.86, 1.87, 1.87]}, "height_over_the_clean_face's_outermost_heavy_atom_ang": 1.2, "binding_energy_eV": {"RPBE": 528.82, "PBEsol": 529.06}, "shifts": [{"from": "free RuO4's O bonded to Ru", "eV": {"r²SCAN": -5.79, "RPBE": -5.72, "PBEsol": -5.43}, "initial-state_part_in_r²SCAN_eV": -2.38, "final-state_part_in_r²SCAN_eV": -3.41}], "in_r²SCAN": {"bader_charge_without_and_with_the_hole_e": [-0.96, -0.72], "species'_gain_of_bader_electrons_with_the_hole": 0.79, "correction_for_the_hole's_images_already_included_eV": 0.0}}, {"line": "O 1s", "atom": "O3", "which_is": "O in O3Ru, bonded to Ru, and to 3 Cu of the surface", "atoms_like_it_with_itself": 2, "bond_lengths_ang": {"Ru": [1.91], "surface Cu": [1.98, 2.05, 2.14]}, "height_over_the_clean_face's_outermost_heavy_atom_ang": 1.4, "binding_energy_eV": {"RPBE": 529.85, "PBEsol": 530.12}, "shifts": [{"from": "free RuO4's O bonded to Ru", "eV": {"r²SCAN": -4.8, "RPBE": -4.7, "PBEsol": -4.37}, "initial-state_part_in_r²SCAN_eV": -1.37, "final-state_part_in_r²SCAN_eV": -3.43}], "in_r²SCAN": {"bader_charge_without_and_with_the_hole_e": [-0.96, -0.7], "species'_gain_of_bader_electrons_with_the_hole": 0.83, "correction_for_the_hole's_images_already_included_eV": 0.0}}, {"line": "O 1s", "atom": "O4", "which_is": "O in O3Ru, bonded to Ru", "atoms_like_it_with_itself": 1, "bond_lengths_ang": {"Ru": [1.66]}, "height_over_the_clean_face's_outermost_heavy_atom_ang": 3.4, "binding_energy_eV": {"RPBE": 529.53, "PBEsol": 529.71}, "shifts": [{"from": "free RuO4's O bonded to Ru", "eV": {"r²SCAN": -5.06, "RPBE": -5.02, "PBEsol": -4.78}, "initial-state_part_in_r²SCAN_eV": -1.2, "final-state_part_in_r²SCAN_eV": -3.86}], "in_r²SCAN": {"bader_charge_without_and_with_the_hole_e": [-0.6, -0.51], "species'_gain_of_bader_electrons_with_the_hole": 0.98, "correction_for_the_hole's_images_already_included_eV": 0.0}}, {"line": "Cu 2p3/2", "atom": "Cu5", "which_is": "surface Cu bonded to 9 Cu, and to 2 O and Ru of the species", "atoms_like_it_with_itself": 1, "bond_lengths_ang": {"Cu": "2.36 to 2.65", "species O": [2.14, 2.19], "species Ru": [2.56]}, "height_over_the_clean_face's_outermost_heavy_atom_ang": -0.2, "binding_energy_eV": {"RPBE": 932.64, "PBEsol": 932.69}, "shifts": [{"from": "the substrate's own line", "eV": {"r²SCAN": -0.17, "RPBE": -0.17, "PBEsol": -0.12}, "initial-state_part_in_r²SCAN_eV": -0.23, "final-state_part_in_r²SCAN_eV": 0.06}], "in_r²SCAN": {"bader_charge_without_and_with_the_hole_e": [0.23, 0.73], "correction_for_the_hole's_images_already_included_eV": 0.0}}, {"line": "Cu 2p3/2", "atom": "Cu6", "which_is": "surface Cu bonded to 9 Cu, and to O of the species", "atoms_like_it_with_itself": 7, "bond_lengths_ang": {"Cu": "2.47 to 2.63", "species O": [1.99]}, "height_over_the_clean_face's_outermost_heavy_atom_ang": 0.1, "binding_energy_eV": {"RPBE": 932.45, "PBEsol": 932.5}, "shifts": [{"from": "the substrate's own line", "eV": {"RPBE": -0.36, "PBEsol": -0.31}, "initial-state_part_in_r²SCAN_eV": -0.23, "final-state_part_in_r²SCAN_eV": -0.21}], "in_r²SCAN": {"bader_charge_without_and_with_the_hole_e": [0.21, 0.71], "range_of_the_like_atoms'_initial-state_shifts_from_this_one_eV": [-0.28, 0.1], "correction_for_the_hole's_images_already_included_eV": 0.0}}, {"line": "Cu 2p3/2", "atom": "Cu7", "which_is": "surface Cu bonded to 9 Cu, and to Ru of the species", "atoms_like_it_with_itself": 1, "bond_lengths_ang": {"Cu": "2.42 to 2.65", "species Ru": [2.5]}, "height_over_the_clean_face's_outermost_heavy_atom_ang": 0.0, "binding_energy_eV": {"RPBE": 932.7, "PBEsol": 932.73}, "shifts": [{"from": "the substrate's own line", "eV": {"r²SCAN": -0.11, "RPBE": -0.11, "PBEsol": -0.08}, "initial-state_part_in_r²SCAN_eV": -0.1, "final-state_part_in_r²SCAN_eV": -0.01}], "in_r²SCAN": {"bader_charge_without_and_with_the_hole_e": [-0.02, 0.48], "correction_for_the_hole's_images_already_included_eV": 0.0}}], "agreement_of_the_functionals": {"shifts_whose_sign_they_agree_on": 6, "shifts_whose_sign_they_disagree_on": 0, "other_shifts_within_0.1_eV_of_zero_in_one_or_more": 1, "their_mean_span": "0.29 eV, or 8% of the shifts' mean size"}, "clean_face's_top_atoms'_binding_energies_in_r²SCAN_eV": ["Cu bonded to 9 Cu, 0.0 Å deep: 932.48", "Cu bonded to 12 Cu, 2.0 Å deep: 932.77"], "structure": {"about": "In Å, with z along the outward normal. The atoms with lines are numbered, and the rest of the species and the slab's nearest atoms follow.", "cell_ang": [[10.07, 0.0, 0.0], [-5.035, 8.721, 0.0], [0.0, 0.0, 20.0]], "atoms": ["Ru1 0.00 0.00 0.00", "O2 -3.08 -3.93 -0.91", "O3 0.69 -1.66 -0.64", "O4 0.55 0.90 1.29", "Cu5 -0.61 -1.09 -2.24", "Cu6 -1.81 1.21 -1.96", "Cu7 0.73 1.19 -2.07", "O -1.79 -0.23 -0.59", "Cu -1.78 -3.23 -2.05", "Cu -3.07 -5.45 -1.99", "Cu -4.41 -3.14 -1.97", "Cu 2.00 -0.98 -1.97", "Cu 0.72 -3.23 -1.97", "Cu -3.11 -0.97 -1.98", "Cu -0.57 -2.51 -4.12", "Cu -1.83 -0.28 -4.12", "Cu 0.70 -0.29 -4.13", "Cu 1.95 1.90 -4.09", "Cu -0.59 3.36 -2.09", "Cu -0.57 1.89 -4.09", "Cu -3.07 3.36 -2.07", "Cu 3.25 1.16 -2.09", "Cu -4.35 1.19 -2.09", "Cu -3.06 1.89 -4.09", "Cu -5.55 3.32 -2.09", "Cu -6.85 -3.19 -2.10", "Cu -3.07 -2.45 -4.07", "Cu -8.12 -2.45 -4.08", "Cu 0.71 4.08 -4.09", "Cu -1.82 -4.66 -4.11", "Cu 3.19 -0.30 -4.09", "Cu -1.81 4.08 -4.11"]}, "run_times": ["a ground state or a core hole in VASP, with no result as it ran out of memory, 6 runs: 1,018 to 4,028 s each on 16 vCPUs (AMD EPYC).", "the ground state of a slab in VASP, in PBEsol and then RPBE and then r²SCAN (69 atoms): 3,585 s on 32 vCPUs (AMD EPYC).", "a core hole of a slab in VASP, in PBEsol and then RPBE and then r²SCAN, 5 runs (69 atoms): 2,215 to 4,746 s each on 32 vCPUs (AMD EPYC, Intel Xeon).", "a core hole of a slab in VASP, in PBEsol and then RPBE and then r²SCAN, 2 runs (69 atoms): 5,971 to 7,701 s each on 16 vCPUs (AMD EPYC)."]}